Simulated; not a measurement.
{"formula": "RbTlUBr6", "space_group": "P-31c", "property": "orbital make-up of the electronic states", "method": {"name": "r²SCAN+U (U = 1 eV on uranium), with Löwdin's projections of the states", "program": "dft", "known_error": "We haven't tested it with a U on an f shell, and without a U another choice of orbitals often changes a share by 10 to 60% of itself, and typically moves a centre by 0.1 eV, or by 0.3 for an early metal's d and 0.7 for a metal's p."}, "notes": ["The DFT code projects the states on free atoms' orbitals, made orthogonal by Löwdin's method, and our own script averages over energy, so counts and shares are approximate.", "A shell's centre is the mean energy of the middle 80% of its filled states, over all its element's atoms, and its marks are the means around their 10% and 90% points. Its count includes its share of the bonds, so a formally empty shell has one too.", "Energies are from the valence-band top, and states are counted down to −12 eV, or −17 for Rb 4p, Tl 6s, Tl 6p, U 6d and Br 4p. A shell may have gaps between its marks, so its centre is a mean and needn't be a level. Weight in a distant band can pull a mark far out, and the centre too.", "The U lowers the filled states of the shell that it acts on and raises the empty ones, so these figures depend on its size.", "In reality the 5f states of U are much changed by spin–orbit coupling and by correlation, which are left out, so their figures are only a rough guide.", "The shares of the highest filled and the lowest empty state are means over any states that are degenerate with them. Those within 0.3 eV can differ, since a flatter band nearby can outweigh that state.", "The rest of the states lies in shells that aren't named, such as most elements' outer s, or in no orbital, as between the atoms. Most metals' empty p shells aren't projected on, so their neighbours' counts and shares take in part of that weight.", "The d shell of U is wide enough to take in part of the neighbours' states, so its weight in the filled states can be too high.", "These states are calculated without spin–orbit coupling, which would split Br 4p, Rb 4p and Tl 6p.", "The remaining notes are on the crystal's structure and ground state.", "The ground state's moments on uranium are the spins alone, without the orbital moments that spin–orbit coupling brings. The real moments on uranium, and their order, may be quite different, or they may vanish.", "In our tests on UO₂, CeO₂ and CeF₃, the gap in r²SCAN+U was about 1 to 3 eV too narrow (against the measured gaps in Chen and Kaltsoyannis, J. Phys. Chem. C 126, 11426, 2022; Lukens et al., Chemical Science, 2023; and Itoh et al., Journal of Luminescence, 2009).", "With spin–orbit coupling a gap in r²SCAN+U is usually too narrow, so it needn't be nearer the real one than the gap without.", "r²SCAN+U can choose the wrong magnetic order, or give one to a crystal that really has none."], "caution": "The crystal's structure or ground state is in some doubt; see the notes after the results.", "structure": {"cell": {"a": 8.11, "c": 13.522}, "sites": [["Rb", "2b", 0, 0, 0], ["Tl", "2c", "1/3", "2/3", 0.25], ["U", "2d", "2/3", "1/3", 0.25], ["Br", "12i", 0.0484, 0.3905, 0.6299]], "relaxed_in": "r²SCAN+U (U = 1 eV on uranium)", "starting_structure": "a calculated one from the Alexandria database"}, "values": {"filled_shells": {"Rb 4p": {"electrons_per_atom": 6.0, "centre_eV": -9.96, "lower_mark_eV": -10.0, "upper_mark_eV": -9.9}, "Tl 6s": {"electrons_per_atom": 2.0, "centre_eV": -3.53, "lower_mark_eV": -4.5, "upper_mark_eV": -0.7}, "Tl 6p": {"electrons_per_atom": 0.7, "centre_eV": null, "lower_mark_eV": null, "upper_mark_eV": -1.5}, "U 6d": {"electrons_per_atom": 2.2, "centre_eV": null, "lower_mark_eV": null, "upper_mark_eV": -1.8}, "U 5f": {"electrons_per_atom": 2.8, "centre_eV": -0.76, "lower_mark_eV": -1.9, "upper_mark_eV": -0.1}, "Br 4p": {"electrons_per_atom": 5.3, "centre_eV": -1.84, "lower_mark_eV": -2.9, "upper_mark_eV": -1.0}}, "shares_within_0.3_eV_of_the_valence_band_top_percent": {"U 5f": 73, "Br 4p": 24, "Tl 6s": 1, "the rest": 1}, "shares_within_0.3_eV_of_the_conduction_band_bottom_percent": {"U 5f": 85, "Br 4p": 13, "the rest": 2}, "shares_of_the_highest_filled_state_percent": {"U 5f": 58, "Br 4p": 35, "Tl 6s": 5, "the rest": 1}, "shares_of_the_lowest_empty_state_percent": {"U 5f": 87, "Br 4p": 11, "the rest": 2}, "other_spins_edge_below_the_valence_band_top_eV": 0.67, "other_spins_edge_above_the_conduction_band_bottom_eV": 0.98, "top_and_bottom_have_opposite_spins": false}, "ground_state": {"method": "r²SCAN+U", "program": "dft", "energy_above_hull_meV_per_atom": 29, "magnetic_order": "ferromagnetic", "kind_of_order_is_decided_in_this_method": false}, "notes_on_the_results": {"notes": ["Part of Tl 6p lies far down, among the s bands, which pull its lower mark down to −14.0 eV, and can pull its centre too, which comes out at −3.90 eV, so neither is given as a value.", "Part of U 6d lies far down, among the s bands, which pull its lower mark down to −14.1 eV, and can pull its centre too, which comes out at −4.12 eV, so neither is given as a value.", "The highest energy at which Rb 4p holds most of the states is −9.93 eV, and the next band begins 5.40 eV above that.", "The remaining notes are on the crystal's structure and ground state.", "The magnetic order is undecided, since the lowest states are too close to rank with confidence. The spins lie 8.1 Å or more apart and hardly couple, so they would be paramagnetic at all but the lowest temperatures.", "The electrons with a U may settle in several states, and this is the lowest that a search found in this cell."]}, "run_times": {"this_property": ["r²SCAN+U single point with density of states (18 atoms, 48 k-points, 256-point k-mesh for the density of states, spin-polarised): 92 s on 16 vCPUs (Intel Xeon)."]}}